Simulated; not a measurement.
{"formula": "CsNa4Cu3F12", "space_group": "Im-3", "property": "relaxed structure and formation energy", "method": {"name": "r²SCAN", "program": "dft", "known_error": "On oxides and halides in our tests, it missed measured formation enthalpies by 0.07 eV per atom and volumes by 1% on average. Its competing phases and elements may have used any of our builds. Put on one zero, their energies agreed within 0.13 meV per atom in nine of ten, but about one magnetic run in fifty ended in another state."}, "notes": ["A learned potential took the relaxation's first steps, and DFT finished it. No distortion of lower symmetry was looked for, except any that an order of spins or orbitals brings, so the crystal may be unstable against one.", "The hull is built from a list of measured and predicted phases of these elements, in the same method. Most of those were relaxed by a learned potential and then loosely by DFT, which in a few left the potential's cell as it was.", "In our tests the cohesive energies of 22 transition metals missed by 0.4 eV per atom on average, and a compound carries its elements' errors in proportion.", "The states at the Fermi level are averaged over about 0.1 eV.", "The formation energy is relative to bcc Cs, bcc Na, fcc Cu and F₂ molecules.", "Our list of phases has no other structure of this formula, so none was compared.", "Without a U, r²SCAN can turn an insulating oxide or halide with moments into a metal.", "r²SCAN can give a metal moments that are too large, or that the real one lacks, and can choose the wrong order."], "caution": "Some of these results are doubtful; see the notes after them.", "structure": {"cell": {"a": 8.149}, "sites": [["Cs", "2a", 0, 0, 0], ["Na", "8c", 0.25, 0.25, 0.25], ["Cu", "6b", 0, 0.5, 0.5], ["F", "24g", 0, 0.1589, 0.3395]], "relaxed_in": "r²SCAN", "before_relaxation": {"source": "a calculated one from the Alexandria database", "space_group": "Im-3", "cell": {"a": 8.313}, "sites": [["Cs", "2a", 0, 0, 0], ["Na", "8c", 0.25, 0.25, 0.25], ["Cu", "6b", 0, 0.5, 0.5], ["F", "24g", 0, 0.1571, 0.3391]]}}, "values": {"formation_energy_eV_per_atom": -2.392, "energy_above_hull_meV_per_atom": 48, "cohesive_energy_eV_per_atom": 3.75, "band_gap_eV": 0.0, "states_at_fermi_level_per_eV_per_atom": 0.76, "unenhanced_sommerfeld_coefficient_mJ_per_K2_per_mol_of_atoms": 1.8, "density_g_per_cm3": 3.95, "volume_Å3_per_atom": 13.53, "magnetic_order": "ferromagnetic", "kind_of_order_is_decided_in_this_method": false, "net_moment_μB_per_formula_unit": 2.0, "dimensions_of_bonding": 3, "is_polar": false, "nearest_neighbours_Å": {"Cu–F": 1.84, "Na–F": 2.29, "Cs–F": 3.05}, "neighbours": {"Cs": "12 F at 3.05 Å [distorted CsF₁₂ icosahedron]", "Na": "6 F at 2.29 Å [NaF₆ octahedron, angles 84 to 96°]", "Cu": "4 F at 1.84 Å [CuF₄ square]", "F": "1 Cu at 1.84 Å, 2 Na at 2.29 Å and 1 Cs at 3.05 Å"}, "shortest_distances_of_other_pairs_Å": {"Cs–Na": 3.53, "Na–Cu": 3.53}, "lowest_mixture_of_other_formulas": [{"formula": "Na2CuF4", "space_group": "P2_1/c", "share_of_atoms": 0.525, "formation_energy_eV_per_atom": -2.513, "structure_is_from": "the Materials Project"}, {"formula": "CsCu2F6", "space_group": "I4_1/amd", "share_of_atoms": 0.225, "formation_energy_eV_per_atom": -2.14, "structure_is_from": "the Materials Project"}, {"formula": "Na3CuF6", "space_group": "P2_1/c", "share_of_atoms": 0.125, "formation_energy_eV_per_atom": -2.532, "structure_is_from": "the Materials Project"}, {"formula": "Cs2NaCuF6", "space_group": "Fm-3m", "share_of_atoms": 0.125, "formation_energy_eV_per_atom": -2.574, "structure_is_from": "Alexandria"}], "energy_above_that_mixture_meV_per_atom": 48}, "notes_on_the_results": {"notes": ["Through its 6 F, Na shares corners with 6 Na (Na–F–Na 126°) and 6 Cu. Through its 4 F, Cu shares corners with 8 Na. That count leaves out Cs.", "The magnetic order is undecided, since the lowest states are too close to rank with confidence.", "Any gap is under 0.05 eV. Its Fermi level lies less than 0.1 eV above a gap of about 0.8 eV, with 2 electrons between them for every 20 atoms, and less than 0.1 eV below a gap of about 1.7 eV, with 1 hole between them for every 20 atoms. A functional without exact exchange, or a high symmetry, can spread out a carrier that the real crystal traps."]}, "run_times": {"relaxation_and_ground_state": ["The learned potential PET-MAD, first guess at the structure, which DFT may not use (20 atoms): 9 s on 4 vCPUs (AMD EPYC).", "r²SCAN single point, 4 runs (20 atoms): from 9 s (4×4×4 k-mesh, light settings) to 27 s (4×4×4 k-mesh, spin-polarised, light settings) on 4 vCPUs (Intel Xeon), summing to 64 s.", "r²SCAN single point, 6 runs (spin-polarised): from 7 s (40 atoms, 32 k-points, light settings) to 69 s (20 atoms, 432 k-points) on 16 vCPUs (Intel Xeon), summing to 2.5 min.", "r²SCAN relaxation (20 atoms, 6×6×6 k-mesh, spin-polarised, 4 steps): 10 s on 16 vCPUs (AMD EPYC).", "r²SCAN single point with band energies, 2 runs (20 atoms, 432 k-points, spin-polarised): 24 s (bands at 57 k-points) and 24 s (bands at 17 k-points) on 16 vCPUs.", "Together these used 61 vCPU-minutes."]}}